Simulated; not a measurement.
{"formula": "Ga2TeS2", "space_group": "I4_1md", "property": "surface energy and band edges", "of": {"face": "(0 0 1)", "terminations": ["Te, with 2 S at 1.38 Å beneath it as cut", "2 Ga, with 2 S at 0.25 Å beneath it as cut"]}, "method": {"name": "r²SCAN+rVV10 on a slab", "program": "dft"}, "notes": ["The cut breaks 4.0 Ga–S (2.29 Å) bonds per nm², for the two new faces together.", "The slab's two sides differ, so its energy and stress are their means, and any pair of numbers is in the order of the terminations.", "The slab is bare and stoichiometric. A learned potential (PET-OMat) chose its cut.", "The values leave out spin–orbit coupling.", "The remaining notes are on the crystal's structure and ground state.", "The gap in r²SCAN+rVV10 is typically 20 to 30% too narrow, by our tests.", "With spin–orbit coupling a gap in r²SCAN+rVV10 is usually too narrow, so it needn't be nearer the real one than the gap without."], "caution": "Some of these results are doubtful; see the notes after them.", "structure": {"cell": {"a": 7.079, "c": 10.117}, "sites": [["Ga", "8b", 0, 0.2222, 0], ["Te", "4a", 0, 0, 0.5883], ["S", "8b", 0, 0.2579, 0.2248]], "relaxed_in": "r²SCAN+rVV10", "starting_structure": "a calculated one from the Materials Project", "slab": {"atoms": 40, "thickness_A": 20.2, "surface_cell": {"a": 7.08, "b": 7.08, "gamma": 90.0}}}, "values": {"mean_surface_energy_J_per_m2": null, "ionisation_energy_eV": null, "electron_affinity_eV": null}, "ground_state": {"method": "r²SCAN+rVV10", "program": "dft", "energy_above_hull_meV_per_atom": 0, "magnetic_order": "none"}, "notes_on_the_results": {"notes": ["As cut, the slab has an electric field inside, from a polar cut or from charge that passes between its sides, and it wasn't relaxed. Another termination of this face needn't have one. Such a field tilts a slab's levels, and makes its energy depend on its thickness. So its figures are unreliable, and none is given as a value."], "on_the_method": {"known_error": "None applies, since it gives no value."}}, "run_times": {"this_property": ["The learned potential PET-OMat, first guess at the structure, which DFT may not use (10 atoms): 11 s on 4 vCPUs (Intel Xeon).", "The learned potential PET-OMat, screening and relaxations of candidate slabs, 3 runs (at most 128 atoms): from 80 s (1 face) to 9.0 min (12 faces) on 16 vCPUs (AMD EPYC), summing to 12 min.", "r²SCAN+rVV10 single point, 11 runs: from 9 s (10 atoms, 45 k-points) to 3.7 min (80 atoms, 6 k-points, cell with vacuum) on 4 vCPUs, summing to 12 min.", "r²SCAN+rVV10 single point, 13 runs: from 17 s (40 atoms, 9 k-points, cell with vacuum) to 7.8 min (80 atoms, 40 k-points, cell with vacuum) on 16 vCPUs, summing to 27 min.", "r²SCAN+rVV10 single point (60 atoms, 40 k-points, cell with vacuum): 9 s on one H100 GPU.", "r²SCAN+rVV10 relaxation in a fixed cell, 6 runs (cell with vacuum): from 79 s (30 atoms, 9 k-points, 8 steps) to 6.1 min (80 atoms, 18 k-points, 8 steps) on 16 vCPUs (AMD EPYC), summing to 15 min.", "r²SCAN+rVV10 relaxation in a fixed cell (30 atoms, 9 k-points, cell with vacuum, 7 steps): 4 s on one H100 GPU.", "r²SCAN+rVV10 relaxation in a fixed cell (40 atoms, 9 k-points, cell with vacuum, 6 steps): 2.8 min on 4 vCPUs (Intel Xeon 6975P-C).", "r²SCAN+rVV10 single point with band energies, 3 runs (cell with vacuum): from 69 s (40 atoms, 9 k-points, bands at 20 k-points) to 9.1 min (80 atoms, 40 k-points, bands at 17 k-points) on 16 vCPUs (AMD EPYC), summing to 12 min.", "r²SCAN+rVV10 single point with band energies, 2 runs (10 atoms, bands at 1 k-point): 5 s (3×3×3 k-mesh) and 9 s (75 k-points) on 4 vCPUs (AMD EPYC).", "HSE06 single point with band energies (10 atoms, 75 k-points, bands at 2 k-points): 23 s on 16 vCPUs (AMD EPYC).", "HSE06 single point (60 atoms, 6 k-points, cell with vacuum): 60 min on 32 vCPUs (AMD EPYC).", "HSE06 single point, 2 runs (30 atoms, cell with vacuum): 6.1 min (4 k-points) and 9.0 min (9 k-points) on 16 vCPUs (AMD EPYC).", "Together these used 55 vCPU-hours and 13 s of an H100.", "These runs were for 5 cuts of its faces together."]}}